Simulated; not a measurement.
{"formula": "ZnInAlTe2Se2", "space_group": "P1", "property": "phonon spectrum", "method": {"name": "harmonic phonons by finite displacements in r²SCAN+rVV10", "program": "The DFT code for the forces and phonopy 4.13 for the interpolation, with our own scripts for the force constants and sums", "known_error": "In our tests of r²SCAN on insulators without moments, the highest optical frequency at Γ, without any longitudinal shift, was typically 1.3% from the measured one (91 crystals) and the entropy at 298 K 1.2% (62), with nine in ten within about 6 and 4%, but one soft polar mode was 30% too low."}, "notes": ["The force constants are from frozen waves at 8 distinct wavevectors, on a superlattice that is at least 11 Å across.", "The LO–TO splitting is from Born charges and ε∞ found by perturbation theory with r²SCAN.", "The optical frequencies at Γ are without the shift of the longitudinal modes.", "The sums over the modes are given whether or not the crystal survives to each temperature, and leave out anharmonicity and thermal expansion.", "An instability between the calculated wavevectors could be missed, as could a weak one to a uniform strain.", "The Debye temperature is that of a Debye spectrum with the same mean frequency, and can lie far from the usual one, which rests on the sound waves.", "The dispersion's lines are in the reciprocal axes of the conventional cell, and run from Γ up to the wave that doubles the primitive cell. A point with * is interpolated, which is least sure for the lowest branches, and can make a real mode imaginary. At ζ = 0 the longitudinal modes have their shift for that direction.", "Wavevectors q are in the reciprocal axes of the conventional cell.", "The values leave out spin–orbit coupling.", "The remaining notes are on the crystal's structure and ground state.", "The gap in r²SCAN+rVV10 is typically 20 to 30% too narrow, by our tests.", "With spin–orbit coupling a gap in r²SCAN+rVV10 is usually too narrow, so it needn't be nearer the real one than the gap without."], "structure": {"cell": {"a": 5.735, "b": 5.843, "c": 7.154, "alpha": 112.98, "beta": 113.24, "gamma": 90.08}, "sites": [["Zn", "1a", 0, 0, 0], ["In", "1a", 0.2698, 0.7639, 0.4976], ["Al", "1a", 0.4985, 0.5338, 0.9952], ["Te", "1a", 0.0924, 0.167, 0.7368], ["Te", "1a", 0.8464, 0.37, 0.2586], ["Se", "1a", 0.3969, 0.8993, 0.2369], ["Se", "1a", 0.6493, 0.6235, 0.7569]], "relaxed_in": "r²SCAN+rVV10", "starting_structure": "a calculated one from the Open Quantum Materials Database"}, "values": {"has_imaginary_modes": false, "highest_frequency_cm-1": 367, "optical_frequencies_at_gamma_cm-1": [63, 64, 85, 86, 90, 100, 120, 152, 166, 169, 173, 180, 196, 197, 203, 308, 322, 352], "highest_longitudinal_frequency_at_gamma_cm-1": 367, "frequencies_at_zone_boundary_cm-1": {"q = (1/2, 1/2, 1/2)": [36, 44, 48, 52, 56, 66, 78, 95, 102, 140, 154, 160, 170, 174, 181, 197, 199, 209, 315, 327, 359], "q = (1/2, 1/2, 0)": [36, 44, 48, 52, 58, 64, 79, 93, 101, 141, 153, 160, 171, 175, 180, 196, 202, 206, 311, 334, 356], "q = (1/2, 0, 1/2)": [41, 53, 61, 65, 71, 79, 88, 93, 96, 125, 140, 152, 170, 174, 188, 194, 203, 212, 309, 328, 353], "q = (0, 1/2, 1/2)": [42, 50, 66, 67, 71, 75, 85, 92, 100, 125, 137, 155, 170, 172, 191, 193, 200, 213, 306, 334, 352], "q = (1/2, 0, 0)": [42, 53, 62, 65, 74, 78, 81, 94, 100, 125, 135, 158, 169, 174, 187, 197, 204, 207, 317, 328, 348], "q = (0, 1/2, 0)": [45, 52, 59, 63, 71, 81, 86, 95, 96, 124, 138, 155, 170, 173, 192, 196, 203, 206, 310, 337, 345], "q = (0, 0, 1/2)": [46, 46, 54, 55, 68, 73, 78, 83, 88, 123, 152, 164, 168, 178, 184, 195, 200, 212, 317, 329, 364]}, "dispersion_cm-1": {"(ζ, 0, 0)": {"ζ = 0": [0, 0, 0, 63, 65, 85, 87, 90, 101, 120, 152, 166, 171, 176, 180, 197, 201, 209, 320, 328, 353], "ζ = 1/8*": [15, 21, 27, 65, 66, 81, 86, 91, 100, 121, 151, 165, 171, 176, 183, 197, 202, 208, 320, 328, 352], "ζ = 1/4*": [29, 39, 49, 67, 70, 75, 83, 90, 100, 121, 146, 162, 170, 175, 186, 197, 203, 207, 320, 328, 350], "ζ = 3/8*": [38, 50, 59, 67, 72, 78, 80, 92, 100, 122, 140, 159, 169, 174, 187, 197, 203, 207, 318, 328, 348], "ζ = 1/2": [42, 53, 62, 65, 74, 78, 81, 94, 100, 125, 135, 158, 169, 174, 187, 197, 204, 207, 317, 328, 348]}, "(0, ζ, 0)": {"ζ = 0": [0, 0, 0, 63, 64, 85, 86, 90, 103, 120, 153, 166, 169, 176, 190, 196, 198, 204, 310, 337, 354], "ζ = 1/8*": [15, 21, 25, 64, 66, 81, 85, 92, 100, 121, 152, 165, 170, 175, 191, 197, 198, 205, 310, 337, 352], "ζ = 1/4*": [29, 39, 47, 64, 69, 79, 84, 92, 97, 121, 148, 161, 170, 174, 193, 196, 200, 205, 310, 337, 349], "ζ = 3/8*": [40, 50, 57, 65, 70, 79, 85, 93, 97, 123, 142, 157, 170, 173, 193, 196, 202, 205, 310, 337, 346], "ζ = 1/2": [45, 52, 59, 63, 71, 81, 86, 95, 96, 124, 138, 155, 170, 173, 192, 196, 203, 206, 310, 337, 345]}, "(0, 0, ζ)": {"ζ = 0": [0, 0, 0, 64, 64, 85, 87, 90, 107, 120, 152, 166, 169, 177, 181, 196, 198, 211, 312, 322, 363], "ζ = 1/8*": [14, 17, 23, 62, 64, 84, 84, 89, 104, 122, 153, 164, 169, 177, 181, 195, 199, 211, 312, 323, 364], "ζ = 1/4*": [28, 31, 45, 59, 62, 79, 80, 86, 99, 124, 154, 163, 169, 178, 183, 195, 200, 211, 314, 325, 364], "ζ = 3/8*": [40, 42, 56, 58, 63, 75, 78, 82, 93, 124, 153, 163, 169, 178, 184, 195, 200, 212, 316, 328, 364], "ζ = 1/2": [46, 46, 54, 55, 68, 73, 78, 83, 88, 123, 152, 164, 168, 178, 184, 195, 200, 212, 317, 329, 364]}}, "density_of_states": {"bin_width_cm-1": 20, "percent_of_modes": [0, 3, 12, 15, 11, 2, 5, 8, 11, 11, 8, 0, 0, 0, 0, 5, 5, 4, 0]}, "mean_frequency_cm-1": 151, "mean_frequency_by_element_cm-1": {"Zn": 137, "In": 121, "Al": 295, "Te": 109, "Se": 144}, "debye_temperature_of_the_mean_frequency_K": 290, "widest_gap_cm-1": 91, "branch_groups": [{"branches": 9, "range_cm-1": [0, 109], "kinetic_energy_percent": {"Te": 39, "Se": 27, "In": 17, "Zn": 13}}, {"branches": 9, "range_cm-1": [120, 215], "kinetic_energy_percent": {"Se": 37, "Te": 26, "Zn": 21, "In": 16}}, {"branches": 3, "range_cm-1": [306, 367], "kinetic_energy_percent": {"Al": 85}}], "zero_point_energy_meV_per_atom": 28.1, "vibrational_free_energy_meV_per_atom": {"50 K": 27, "100 K": 21, "200 K": -2, "298 K": -37, "600 K": -187, "1000 K": -444}, "vibrational_entropy_J_per_K_mol_atoms": {"50 K": 6.2, "100 K": 15.5, "200 K": 29.3, "298 K": 38.4, "600 K": 55.3, "1000 K": 68.0}, "isochoric_heat_capacity_J_per_K_mol_atoms": {"50 K": 9.8, "100 K": 17.0, "200 K": 22.1, "298 K": 23.5, "600 K": 24.6, "1000 K": 24.8}, "isochoric_specific_heat_at_298_K_J_per_g_K": 0.266, "mean_on_site_force_constant_N_per_m": {"Zn": 86, "In": 130, "Al": 151, "Te": 115, "Se": 120}, "rms_displacement_along_one_axis_at_298_K_Å": {"Zn": 0.124, "In": 0.117, "Al": 0.109, "Te": 0.109, "Se": 0.11}, "rms_displacement_along_one_axis_at_0_K_Å": {"Zn": 0.05, "In": 0.042, "Al": 0.054, "Te": 0.04, "Se": 0.045}, "rms_displacement_by_axis_at_298_K_Å": {"Zn": {"a": 0.123, "b": 0.122, "c": 0.123}, "In": {"a": 0.121, "b": 0.119, "c": 0.111}, "Al": {"a": 0.108, "b": 0.108, "c": 0.108}, "Te": {"a": 0.111, "b": 0.107, "c": 0.11}, "Se": {"a": 0.107, "b": 0.11, "c": 0.107}}}, "ground_state": {"method": "r²SCAN+rVV10", "program": "dft", "energy_above_hull_meV_per_atom": 53, "magnetic_order": "none"}, "notes_on_the_results": {"notes": ["The zone's boundary is listed only where a wave doubles the cell. The softest mode there has 39% of its kinetic energy on Te, 32% on In and 18% on Se. In moves furthest."]}, "run_times": {"this_property": ["r²SCAN+rVV10 single point, 190 runs: from 11 s (7 atoms, 192 k-points) to 54 s (14 atoms, 96 k-points) on 16 vCPUs, summing to 90 min.", "r²SCAN DFPT permittivity and Born charges with their ground state (7 atoms, 96 k-points, 294-point k-mesh for the density and further k-points of its own for the field's response): 2.1 min on 16 vCPUs (Intel Xeon).", "phonopy, phonon spectrum and thermal properties from given force constants (7 atoms): 2 s on 4 vCPUs (AMD EPYC).", "phonopy, phonon density of states from given force constants (7 atoms): 2 s on 4 vCPUs (AMD EPYC).", "phonopy, phonon dispersion from given force constants (7 atoms): 2 s on 4 vCPUs (AMD EPYC).", "Together these used 25 vCPU-hours."]}}